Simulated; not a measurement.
{"formula": "ZnSc2O4", "space_group": "Fd-3m", "property": "point defect", "of": {"defect": "Zn on Sc's site"}, "method": {"name": "r²SCAN supercell at one k-point, searched from several starting structures in PBEsol, corrected for its size, and set against HSE06's band edges", "program": "VASP 6.6.1, with our DFT code for the band edges and the permittivity, and pydefect 0.10.1 for the correction", "known_error": "This sort of defect wasn't checked systematically, but donors' levels deeper than 0.1 eV were 0.4 eV from measured ones on average, and anion vacancies' 0.6 eV, and localised holes were up to 0.8 eV too deep; formation energies were 0.5 eV off for Schottky and Frenkel pairs, nearly all in halides, and a like calculation of neutral oxygen vacancies was 0.8 eV off."}, "notes": ["Charges from +1 to −1 were calculated, in a supercell of 84 atoms whose images lie 10.7 Å apart. There, at one mean-value k-point, away from Γ, VASP relaxed nine defect structures with PBEsol, and then, with r²SCAN, the best at each charge that the defect held. A relaxation stops, often at its first step in the second functional, once it is predicted to gain under 4 meV more in the first or 8 meV in the second, and that gain is counted. One that runs out of steps may have up to 50 meV left. The size correction (after Kumagai and Oba) uses a static permittivity of 15.5.", "The remaining notes are on the crystal's structure and ground state.", "The gap in r²SCAN is typically 20 to 30% too narrow, by our tests."], "caution": "Some of these results are doubtful; see the notes after them.", "values": {"host_band_gap_eV": 4.88, "stable_charges": [0, -1], "further_charges_may_be_stable": true, "transition_levels": [{"charges": "0/-1", "above_valence_band_eV": 1.2, "below_conduction_band_eV": 3.68, "kind": "hole localised at the defect"}], "formation_energy_with_fermi_level_at_valence_band_top_eV": {"+1": 2.23, "0": 1.5, "-1": 2.71}, "formation_energy_with_fermi_level_in_mid_gap_eV": 0.27, "growth_for_these_energies": {"favours_the_defect": "most", "chemical_potentials_from_elements_at_0_K_eV": {"Zn": -2.17, "Sc": -7.99}, "in_equilibrium_with": ["the phases into which the crystal would decompose, in its place", "O₂ gas at 1000 K and 1 bar", "solid Sc₂O₃ from the Materials Project", "solid ZnO from the Materials Project"]}, "opposite_growth": {"chemical_potentials_from_elements_at_0_K_eV": {"Zn": 0.0, "Sc": -4.73}, "in_equilibrium_with": ["the phases into which the crystal would decompose, in its place", "elemental Zn", "solid Sc₂O₃ from the Materials Project", "solid ZnO from the Materials Project"], "adds_to_formation_energy_eV": 1.09}, "unpaired_electrons": {"0": 1, "-1": 0}}, "structure": {"origin_choice": 2, "cell": {"a": 8.727}, "sites": [["Zn", "8a", 0.125, 0.125, 0.125], ["Sc", "16d", 0.5, 0.5, 0.5], ["O", "32e", 0.2587, 0.2587, 0.2587]], "relaxed_in": "r²SCAN", "starting_structure": "a calculated one from the Open Quantum Materials Database"}, "ground_state": {"method": "r²SCAN", "program": "our DFT code", "energy_above_hull_meV_per_atom": 41, "magnetic_order": "none"}, "notes_on_the_results": {"notes": ["Aligned by the mean electrostatic potential, HSE06's valence-band top lies 0.75 eV below r²SCAN's, and its conduction-band bottom 0.47 eV above r²SCAN's, whose gap is 3.66 eV with the supercell's settings. Unless it is said below, a deep level stays put while those edges move, so its depth changes by that edge's shift.", "At the level (0/−1) the hole is localised on and around one Zn (one with 6 O neighbours). Its energy is taken from the orbital that it empties, in the distorted cell with that orbital filled, since r²SCAN would spread it out, and moves with the valence-band top from r²SCAN to HSE06. In our tests holes that spread this far over their neighbours came out 0.2 to 0.3 eV too deep in a cell of the usual size. It isn't known whether the defect can turn positive, since no starting structure put a second hole into the first one's distortion.", "At a charge of −1, it has 6 O at 2.15 Å, where Sc had 6 O at 2.11 Å. At a charge of 0 the defect has the localised hole. 31% of its orbital is on one Zn, with 55% in all on four O nearby. The Zn's 6 bonds to O, of 2.15 Å, change by between −0.13 and +0.02 Å.", "At a charge of +1 it or the atoms near it can rearrange, but the best such structure that was found misses being stable by 0.73 eV where it comes nearest: it has 5 O at 1.95 to 2.09 Å, where Sc had 6 O at 2.11 Å (of which 1 O is now 2.85 Å away), and lies 0.8 Å off the site, and two O have formed a bond of 1.56 Å.", "These energies put the crystal 41 meV per atom above its competing phases of other formulas, so it is taken as level with them, which narrows the chemical potentials' range or fixes them.", "The following capture's numbers are only for information, and aren't settled, since the carrier is loosely trapped, and in GaN such a one's emission came out 0.8 eV too low. At a charge of 0 the defect can capture an electron from the conduction-band bottom, which frees 3.68 eV. The atoms then move, by 1.4 amu^½ Å in mass-weighted distance, and give 0.82 eV to phonons, so the emission peaks at 2.86 eV. Of that relaxation, 0.34 eV is the correction for the cell's size, mostly for the ions' polarisation beyond it. The motion and its forces are only those within the cell. By the forces that set off that motion, the phonons' mean energy is 63 meV, and so the Huang–Rhys factor is 13. That makes the band 0.53 eV wide at half its height in the cold, and 0.58 eV at 300 K. The two states' parabolas cross 2.5 eV up, which is the classical barrier to capture without light. Any error in HSE06's gap passes into these energies.", "O₂ is taken as no richer than at 1000 K and 1 bar, and all else is at 0 K. With the Fermi level less than 2.17 eV below the conduction-band bottom its energy is below zero, so it would form until it had pushed the Fermi level back.", "Only the nearest neighbours are listed, so longer bonds may be left out. HSE06 often makes so wide a gap too narrow, by a few tenths of an eV or, in the widest, by over 2 eV, so levels may lie further from one edge or both than is given, and one just inside the true gap may be missed. The edges' error also passes into the formation energies of charged states, and of those with a shallow or localised carrier."]}, "run_times": {"this_property": ["Our DFT code, r²SCAN single point (14 atoms, 4×4×4 k-mesh): 3 s on 4 vCPUs (AMD EPYC 9R45).", "Our DFT code, HSE06 single point (14 atoms, 3×3×3 k-mesh): 9 s on 16 vCPUs (AMD EPYC).", "Our DFT code, r²SCAN single point with band energies (14 atoms, 5×5×5 k-mesh, bands at 4 k-points): 6 s on 4 vCPUs (Intel Xeon Platinum 8375C).", "Our DFT code, r²SCAN DFPT Γ-point phonons, permittivity and Born charges with their ground state (14 atoms, 4×4×4 k-mesh, further k-points of its own for the field's response): 87 s on 4 vCPUs (Intel Xeon Platinum 8375C).", "pydefect, finite-size charge corrections, 14 runs: 2 to 4 s each on 4 vCPUs (AMD EPYC), summing to 32 s.", "Its runs, timed or not, include those on the perfect crystal, and any on an element, but not those behind its hull of competing phases."]}}